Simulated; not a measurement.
{"formula": "NH6AsO4", "space_group": "I-42d", "property": "infrared spectrum", "method": {"name": "r²SCAN, from the harmonic vibrations at Γ and the Born charges", "program": "dft", "known_error": "In our tests of r²SCAN on 200 measured infrared and Raman lines of 41 crystals, half of the frequencies were within 1.6% and nine in ten within 7%, soft ones worst, but no intensity was compared with a measurement."}, "notes": ["By symmetry, the optical modes are 7A1 + 9B1, seen in Raman spectra alone; 9B2 + 18E, seen in both Raman and infrared spectra; and 8A2, seen in neither.", "Only a few kinds of bond are examined in naming a mode's motion, so it may also stretch others.", "The lines are at their harmonic, transverse frequencies, and a negative one is imaginary. Stability away from Γ wasn't calculated. Intensities are areas, averaged over directions and for a mole of the formula as it's written. A relative one has the largest as 100, and is null where symmetry forbids the line. Brackets give the direction of the field that is absorbed. Only the main shares of the kinetic energy are given.", "The remaining notes are on the crystal's structure and ground state.", "The gap in r²SCAN is typically 20 to 30% too narrow, by our tests."], "caution": "Some of these results are doubtful; see the notes after them.", "structure": {"cell": {"a": 7.583, "c": 7.798}, "sites": [["N", "4a", 0, 0, 0], ["H", "8d", 0.3451, 0.25, 0.125], ["H", "16e", 0.0194, 0.6104, 0.3245], ["As", "4b", 0, 0, 0.5], ["O", "16e", 0.0916, 0.6604, 0.8718]], "relaxed_in": "r²SCAN", "starting_structure": "a calculated one from the Materials Project"}, "values": {"infrared_active_lines": 27, "strongest_line_cm-1": null, "as_calculated_for_the_unstable_structure": {"strongest_line_cm-1": null, "its_intensity_km_per_mol": null, "total_intensity_km_per_mol": 23824, "highest_polar_longitudinal_frequency_cm-1": 3332, "lines": [{"frequency_cm-1": -714, "symmetry": "E (⊥ c)", "relative_intensity": 100, "raman_active": true, "kinetic_energy": "H 75%", "motion": "stretches O–H antisymmetrically"}, {"frequency_cm-1": -713, "symmetry": "B2 (∥ c)", "relative_intensity": 11, "raman_active": true, "kinetic_energy": "H 74%", "motion": "stretches O–H antisymmetrically"}, {"frequency_cm-1": 53, "symmetry": "E (⊥ c)", "relative_intensity": 0, "raman_active": true, "kinetic_energy": "O 83%", "motion": "shifts HO₂ groups"}, {"frequency_cm-1": 85, "symmetry": "B1", "relative_intensity": null, "raman_active": true, "kinetic_energy": "As 52%, O 45%"}, {"frequency_cm-1": 132, "symmetry": "E (⊥ c)", "relative_intensity": 0, "raman_active": true, "kinetic_energy": "O 58%, N 19%, As 16%"}, {"frequency_cm-1": 171, "symmetry": "B1", "relative_intensity": null, "raman_active": true, "kinetic_energy": "N 77%, H 20%", "motion": "shifts NH₄ groups"}, {"frequency_cm-1": 176, "symmetry": "B2 (∥ c)", "relative_intensity": 1, "raman_active": true, "kinetic_energy": "N 66%, H 18%, O 15%", "motion": "shifts NH₄ groups"}, {"frequency_cm-1": 185, "symmetry": "E (⊥ c)", "relative_intensity": 3, "raman_active": true, "kinetic_energy": "N 58%, H 24%", "motion": "shifts NH₄ groups"}, {"frequency_cm-1": 195, "symmetry": "E (⊥ c)", "relative_intensity": 0, "raman_active": true, "kinetic_energy": "O 42%, N 42%"}, {"frequency_cm-1": 198, "symmetry": "A2", "relative_intensity": null, "raman_active": false, "kinetic_energy": "O 95%", "motion": "shifts HO₂ groups"}, {"frequency_cm-1": 233, "symmetry": "A1", "relative_intensity": null, "raman_active": true, "kinetic_energy": "O 100%", "motion": "turns HO₂ groups"}, {"frequency_cm-1": 268, "symmetry": "A2", "relative_intensity": null, "raman_active": false, "kinetic_energy": "O 99%", "motion": "shifts HO₂ groups"}, {"frequency_cm-1": 302, "symmetry": "E (⊥ c)", "relative_intensity": 3, "raman_active": true, "kinetic_energy": "O 40%, As 33%, H 15%"}, {"frequency_cm-1": 327, "symmetry": "B2 (∥ c)", "relative_intensity": 0, "raman_active": true, "kinetic_energy": "O 96%", "motion": "shifts HO₂ groups"}, {"frequency_cm-1": 339, "symmetry": "E (⊥ c)", "relative_intensity": 0, "raman_active": true, "kinetic_energy": "H 58%, O 22%", "motion": "turns NH₄ groups"}, {"frequency_cm-1": 348, "symmetry": "B1", "relative_intensity": null, "raman_active": true, "kinetic_energy": "O 78%, As 21%"}, {"frequency_cm-1": 350, "symmetry": "E (⊥ c)", "relative_intensity": 0, "raman_active": true, "kinetic_energy": "H 92%", "motion": "turns NH₄ groups"}, {"frequency_cm-1": 394, "symmetry": "B2 (∥ c)", "relative_intensity": 0, "raman_active": true, "kinetic_energy": "O 78%, As 16%"}, {"frequency_cm-1": 409, "symmetry": "E (⊥ c)", "relative_intensity": 2, "raman_active": true, "kinetic_energy": "O 53%, H 32%"}, {"frequency_cm-1": 474, "symmetry": "A1", "relative_intensity": null, "raman_active": true, "kinetic_energy": "H 89%", "motion": "turns NH₄ groups"}, {"frequency_cm-1": 486, "symmetry": "A2", "relative_intensity": null, "raman_active": false, "kinetic_energy": "H 98%", "motion": "turns NH₄ groups"}, {"frequency_cm-1": 537, "symmetry": "A1", "relative_intensity": null, "raman_active": true, "kinetic_energy": "O 87%"}, {"frequency_cm-1": 591, "symmetry": "B1", "relative_intensity": null, "raman_active": true, "kinetic_energy": "O 85%"}, {"frequency_cm-1": 596, "symmetry": "E (⊥ c)", "relative_intensity": 0, "raman_active": true, "kinetic_energy": "O 87%"}, {"frequency_cm-1": 772, "symmetry": "A2", "relative_intensity": null, "raman_active": false, "kinetic_energy": "O 93%", "motion": "stretches As–O"}, {"frequency_cm-1": 865, "symmetry": "A1", "relative_intensity": null, "raman_active": true, "kinetic_energy": "O 99%", "motion": "stretches As–O"}, {"frequency_cm-1": 883, "symmetry": "B1", "relative_intensity": null, "raman_active": true, "kinetic_energy": "O 87%", "motion": "stretches As–O"}, {"frequency_cm-1": 887, "symmetry": "E (⊥ c)", "relative_intensity": 0, "raman_active": true, "kinetic_energy": "O 81%, As 16%", "motion": "stretches As–O"}, {"frequency_cm-1": 920, "symmetry": "E (⊥ c)", "relative_intensity": 13, "raman_active": true, "kinetic_energy": "O 57%, As 23%, H 20%", "motion": "stretches As–O"}, {"frequency_cm-1": 923, "symmetry": "B2 (∥ c)", "relative_intensity": 0, "raman_active": true, "kinetic_energy": "O 52%, H 25%, As 23%", "motion": "stretches As–O"}, {"frequency_cm-1": 1084, "symmetry": "A2", "relative_intensity": null, "raman_active": false, "kinetic_energy": "H 93%", "motion": "stretches O–H antisymmetrically"}, {"frequency_cm-1": 1245, "symmetry": "A2", "relative_intensity": null, "raman_active": false, "kinetic_energy": "H 96%", "motion": "bends HO₂ groups"}, {"frequency_cm-1": 1267, "symmetry": "B2 (∥ c)", "relative_intensity": 1, "raman_active": true, "kinetic_energy": "H 94%", "motion": "bends HO₂ groups"}, {"frequency_cm-1": 1270, "symmetry": "E (⊥ c)", "relative_intensity": 0, "raman_active": true, "kinetic_energy": "H 96%", "motion": "bends HO₂ groups"}, {"frequency_cm-1": 1383, "symmetry": "B1", "relative_intensity": null, "raman_active": true, "kinetic_energy": "H 96%", "motion": "bends HO₂ groups"}, {"frequency_cm-1": 1386, "symmetry": "A1", "relative_intensity": null, "raman_active": true, "kinetic_energy": "H 97%", "motion": "bends HO₂ groups"}, {"frequency_cm-1": 1388, "symmetry": "E (⊥ c)", "relative_intensity": 0, "raman_active": true, "kinetic_energy": "H 94%", "motion": "bends HO₂ groups"}, {"frequency_cm-1": 1415, "symmetry": "B2 (∥ c)", "relative_intensity": 0, "raman_active": true, "kinetic_energy": "H 88%", "motion": "bends NH₄ groups"}, {"frequency_cm-1": 1444, "symmetry": "B1", "relative_intensity": null, "raman_active": true, "kinetic_energy": "H 88%", "motion": "bends NH₄ groups"}, {"frequency_cm-1": 1498, "symmetry": "E (⊥ c)", "relative_intensity": 3, "raman_active": true, "kinetic_energy": "H 87%", "motion": "bends NH₄ groups"}, {"frequency_cm-1": 1527, "symmetry": "E (⊥ c)", "relative_intensity": 0, "raman_active": true, "kinetic_energy": "H 88%", "motion": "bends NH₄ groups"}, {"frequency_cm-1": 1692, "symmetry": "A1", "relative_intensity": null, "raman_active": true, "kinetic_energy": "H 100%", "motion": "bends NH₄ groups"}, {"frequency_cm-1": 1735, "symmetry": "A2", "relative_intensity": null, "raman_active": false, "kinetic_energy": "H 100%", "motion": "bends NH₄ groups"}, {"frequency_cm-1": 1765, "symmetry": "B2 (∥ c)", "relative_intensity": 0, "raman_active": true, "kinetic_energy": "H 100%", "motion": "bends NH₄ groups"}, {"frequency_cm-1": 1790, "symmetry": "B1", "relative_intensity": null, "raman_active": true, "kinetic_energy": "H 100%", "motion": "bends NH₄ groups"}, {"frequency_cm-1": 3239, "symmetry": "A2", "relative_intensity": null, "raman_active": false, "kinetic_energy": "H 100%", "motion": "stretches N–H symmetrically"}, {"frequency_cm-1": 3241, "symmetry": "A1", "relative_intensity": null, "raman_active": true, "kinetic_energy": "H 100%", "motion": "stretches N–H symmetrically"}, {"frequency_cm-1": 3271, "symmetry": "B1", "relative_intensity": null, "raman_active": true, "kinetic_energy": "H 91%", "motion": "stretches N–H antisymmetrically"}, {"frequency_cm-1": 3276, "symmetry": "B2 (∥ c)", "relative_intensity": 6, "raman_active": true, "kinetic_energy": "H 91%", "motion": "stretches N–H antisymmetrically"}, {"frequency_cm-1": 3282, "symmetry": "E (⊥ c)", "relative_intensity": 4, "raman_active": true, "kinetic_energy": "H 91%", "motion": "stretches N–H antisymmetrically"}, {"frequency_cm-1": 3286, "symmetry": "E (⊥ c)", "relative_intensity": 18, "raman_active": true, "kinetic_energy": "H 91%", "motion": "stretches N–H antisymmetrically"}]}}, "ground_state": {"method": "r²SCAN", "program": "dft", "energy_above_hull_meV_per_atom": 34, "magnetic_order": "none"}, "notes_on_the_results": {"notes": ["The mode at 714i cm⁻¹ would give the strongest line if its frequency were real. No line or strength counts as a value, since the structure is unstable.", "The Born charges, as means over directions and each element's atoms, are −0.73 for N, 0.70 for H, 3.14 for As and −1.66 for O. A line's dipole needn't follow from the mean Born charges, since their principal values run from 0.18 to 2.85 for H and from −2.57 to −0.88 for O.", "An imaginary frequency means that in r²SCAN the crystal would distort along that vibration. Moving the atoms along the vibration at 714i cm⁻¹ would lower the space group to Cc or C2, or further, depending on how its components are combined.", "A proton lies in a short hydrogen bond, which harmonic vibrations describe poorly.", "The remaining notes are on the crystal's structure and ground state.", "Learned potentials relaxed some other structures of this formula and put them higher, and DFT didn't calculate them, so one may still be lower."]}, "run_times": {"this_property": ["r²SCAN DFPT Γ-point phonons, permittivity and Born charges with their ground state (24 atoms, 45 k-points, further k-points of its own for the field's response): 32 s on 16 vCPUs (AMD EPYC)."]}}